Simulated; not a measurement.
{"formula": "Y2Mg2Ni15", "space_group": "R-3m", "property": "Bader charges", "method": {"name": "r²SCAN, with Bader's analysis of the density", "program": "our DFT code", "known_error": "In our tests on over 100 crystals, our DFT code's and VASP's mean charges of an element differed by 0.01 e in the median, and by about 0.3 e at most, in perchlorates, where our DFT code's match a calculation with all the electrons."}, "notes": ["Sites are numbered by element in the order of the structure's list, and are given only where an element's atoms differ by 0.05 e or more.", "A Bader charge is not an oxidation state: in a salt it's usually smaller, and in an alloy it also counts how the atoms share the space.", "Our own script averages the atoms' charges, and gives any maximum of the density on a bond between two like atoms of a non-metal or metalloid to those atoms.", "Electrons between the atoms, as in an electride, count as an atom's unless the density has a maximum there."], "caution": "The crystal's structure or ground state is in some doubt; see the notes after the results.", "structure": {"cell": {"a": 8.308, "c": 12.173}, "sites": [["Y", "6c", 0, 0, 0.3512], ["Mg", "6c", 0, 0, 0.103], ["Ni", "9d", 0.5, 0, 0.5], ["Ni", "18f", 0.3026, 0, 0], ["Ni", "18h", 0.1655, 0.8345, 0.4899]], "relaxed_in": "r²SCAN", "starting_structure": "a calculated one from the Alexandria database"}, "values": {"mean_charges_e": {"Y": 1.72, "Mg": 1.56, "Ni": -0.44}, "charges_of_unlike_sites_e": {"Ni1": -0.53, "Ni2": -0.39, "Ni3": -0.44}, "mean_basin_volumes_Å3": {"Y": 14.2, "Mg": 5.3, "Ni": 13.6}}, "ground_state": {"method": "r²SCAN", "program": "our DFT code", "energy_above_hull_meV_per_atom": 50, "magnetic_order": "ferromagnetic"}, "notes_on_the_results": {"notes": ["The remaining notes are on the crystal's structure and ground state.", "DFT often gives a metal weak moments that the real one lacks, so this one's may not be real."]}, "run_times": {"this_property": ["Our DFT code, r²SCAN single point with Bader charges (19 atoms, 400 k-points, spin-polarised): 95 s on 16 vCPUs (Intel Xeon)."]}}